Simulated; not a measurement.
{"formula": "Sc4NiPd3", "space_group": "P4/mmm", "property": "plasma frequency and Fermi velocity", "method": {"name": "r²SCAN", "program": "The DFT code and BoltzTraP2 26.3.1", "known_error": "In our tests on 28 metals, its plasma frequencies missed the measured ones by 13% in the median and were mostly too high, most of all in the magnets Fe and FeSn, at 1.7 and 2.6 times the measured."}, "notes": ["BoltzTraP2 interpolated the bands from 2400 irreducible k-points. The sums over the Fermi surface are at 300 K, without spin–orbit coupling. The plasma frequency is Drude's, unscreened. All electrons are taken to have one mean free path λ, which isn't calculated. Correlations that make electrons heavier are left out."], "structure": {"cell": {"a": 3.254, "c": 13.073}, "sites": [["Sc", "2g", 0, 0, 0.1165], ["Sc", "2g", 0, 0, 0.3721], ["Ni", "1c", 0.5, 0.5, 0], ["Pd", "1d", 0.5, 0.5, 0.5], ["Pd", "2h", 0.5, 0.5, 0.2456]], "relaxed_in": "r²SCAN", "starting_structure": "a calculated one from the Alexandria database"}, "values": {"plasma_frequency_eV": 6.13, "rms_fermi_velocity_1e5_m_per_s": 6.38, "resistivity_times_mean_free_path_1e-16_ohm_m2": 8.62, "lowest_plasma_frequency_eV": 6.02, "highest_plasma_frequency_eV": 6.18, "resistivity_times_mean_free_path_along_best_axis_1e-16_ohm_m2": 8.38, "resistivity_times_mean_free_path_along_worst_axis_1e-16_ohm_m2": 9.15}, "ground_state": {"method": "r²SCAN", "program": "dft", "energy_above_hull_meV_per_atom": 4, "magnetic_order": "none"}, "notes_on_the_results": {"notes": ["The plasma frequency is 6.18 eV in the ab plane and 6.02 along c, with a root mean square of 6.13. On their own k-mesh, these sums have 0.61 states per eV and atom at the Fermi level.", "The resistivity times λ is 8.38 × 10⁻¹⁶ Ω m² in the ab plane and 9.15 along c, with a harmonic mean of 8.62."]}, "run_times": {"this_property": ["r²SCAN single point with band energies, 2 runs (8 atoms, 288 k-points): 19 s (bands at 70 k-points) and 28 s (bands at 156 k-points) on 4 vCPUs (AMD EPYC).", "r²SCAN single point with band energies, 8 runs (8 atoms, 288 k-points): from 11 s (bands at 360 k-points) to 20 s (bands at 1,200 k-points) on 16 vCPUs, summing to 2.0 min.", "BoltzTraP2, band interpolation and Boltzmann transport, 5 runs (8 atoms, 8 bands): from 13 s (360 irreducible k-points) to 66 s (2,400 irreducible k-points) on 4 vCPUs (AMD EPYC), summing to 2.1 min.", "Together these used 44 vCPU-minutes."]}}